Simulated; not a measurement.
{"formula": "Ba4Zr3TiO12", "space_group": "I4mm", "property": "infrared spectrum", "method": {"name": "r²SCAN, from the harmonic vibrations at Γ and the Born charges", "program": "dft", "known_error": "In our tests of r²SCAN on 200 measured infrared and Raman lines of 41 crystals, half of the frequencies were within 1.6% and nine in ten within 7%, soft ones worst, but no intensity was compared with a measurement."}, "notes": ["By symmetry, the optical modes are 7B1 + 4B2, seen in Raman spectra alone; 11A1 + 16E, seen in both Raman and infrared spectra; and 3A2, seen in neither.", "The lines are at their harmonic, transverse frequencies, and a negative one is imaginary. Stability away from Γ wasn't calculated. Intensities are areas, averaged over directions and for a mole of the formula as it's written. A relative one has the largest as 100, and is null where symmetry forbids the line. Brackets give the direction of the field that is absorbed. Only the main shares of the kinetic energy are given. A line with no motion named may still stretch bonds.", "The remaining notes are on the crystal's structure and ground state.", "In a wide-gap oxide of Ti, V, Nb, Ta, Mo or W, the gap in r²SCAN is typically 0 to 15% below the measured edge of absorption, by our tests."], "caution": "Some of these results are doubtful; see the notes after them.", "values": {"infrared_active_lines": 27, "strongest_line_cm-1": null, "as_calculated_for_the_unstable_structure": {"strongest_line_cm-1": null, "its_intensity_km_per_mol": null, "total_intensity_km_per_mol": 30256, "highest_polar_longitudinal_frequency_cm-1": 792, "lines": [{"frequency_cm-1": -68, "symmetry": "E (⊥ c)", "relative_intensity": 100, "raman_active": true, "kinetic_energy": "O 43%, Zr 28%, Ti 25%"}, {"frequency_cm-1": 76, "symmetry": "B2", "relative_intensity": null, "raman_active": true, "kinetic_energy": "Ba 100%"}, {"frequency_cm-1": 79, "symmetry": "A1 (∥ c)", "relative_intensity": 1, "raman_active": true, "kinetic_energy": "Ba 89%"}, {"frequency_cm-1": 80, "symmetry": "E (⊥ c)", "relative_intensity": 0, "raman_active": true, "kinetic_energy": "Ba 88%"}, {"frequency_cm-1": 94, "symmetry": "A2", "relative_intensity": null, "raman_active": false, "kinetic_energy": "Ba 100%"}, {"frequency_cm-1": 94, "symmetry": "B2", "relative_intensity": null, "raman_active": true, "kinetic_energy": "Ba 100%"}, {"frequency_cm-1": 98, "symmetry": "E (⊥ c)", "relative_intensity": 0, "raman_active": true, "kinetic_energy": "Ba 91%"}, {"frequency_cm-1": 98, "symmetry": "B1", "relative_intensity": null, "raman_active": true, "kinetic_energy": "Ba 94%"}, {"frequency_cm-1": 113, "symmetry": "A1 (∥ c)", "relative_intensity": 32, "raman_active": true, "kinetic_energy": "O 48%, Zr 25%, Ba 24%"}, {"frequency_cm-1": 117, "symmetry": "A2", "relative_intensity": null, "raman_active": false, "kinetic_energy": "O 100%"}, {"frequency_cm-1": 118, "symmetry": "E (⊥ c)", "relative_intensity": 0, "raman_active": true, "kinetic_energy": "O 97%"}, {"frequency_cm-1": 131, "symmetry": "E (⊥ c)", "relative_intensity": 6, "raman_active": true, "kinetic_energy": "Ba 46%, O 22%, Zr 20%"}, {"frequency_cm-1": 140, "symmetry": "A1 (∥ c)", "relative_intensity": 0, "raman_active": true, "kinetic_energy": "Zr 46%, Ti 28%, Ba 23%"}, {"frequency_cm-1": 178, "symmetry": "E (⊥ c)", "relative_intensity": 34, "raman_active": true, "kinetic_energy": "Zr 71%, O 26%"}, {"frequency_cm-1": 183, "symmetry": "A1 (∥ c)", "relative_intensity": 28, "raman_active": true, "kinetic_energy": "Zr 53%, O 38%"}, {"frequency_cm-1": 210, "symmetry": "B1", "relative_intensity": null, "raman_active": true, "kinetic_energy": "O 92%"}, {"frequency_cm-1": 211, "symmetry": "E (⊥ c)", "relative_intensity": 0, "raman_active": true, "kinetic_energy": "O 92%"}, {"frequency_cm-1": 221, "symmetry": "A1 (∥ c)", "relative_intensity": 6, "raman_active": true, "kinetic_energy": "O 60%, Zr 25%"}, {"frequency_cm-1": 225, "symmetry": "E (⊥ c)", "relative_intensity": 7, "raman_active": true, "kinetic_energy": "O 66%, Zr 19%"}, {"frequency_cm-1": 240, "symmetry": "B1", "relative_intensity": null, "raman_active": true, "kinetic_energy": "O 78%, Zr 21%"}, {"frequency_cm-1": 241, "symmetry": "E (⊥ c)", "relative_intensity": 0, "raman_active": true, "kinetic_energy": "O 79%, Zr 20%"}, {"frequency_cm-1": 285, "symmetry": "E (⊥ c)", "relative_intensity": 0, "raman_active": true, "kinetic_energy": "O 100%"}, {"frequency_cm-1": 286, "symmetry": "A2", "relative_intensity": null, "raman_active": false, "kinetic_energy": "O 100%"}, {"frequency_cm-1": 305, "symmetry": "E (⊥ c)", "relative_intensity": 0, "raman_active": true, "kinetic_energy": "O 100%"}, {"frequency_cm-1": 306, "symmetry": "B2", "relative_intensity": null, "raman_active": true, "kinetic_energy": "O 100%"}, {"frequency_cm-1": 358, "symmetry": "A1 (∥ c)", "relative_intensity": 3, "raman_active": true, "kinetic_energy": "O 54%, Ti 31%", "motion": "stretches Ti–O"}, {"frequency_cm-1": 361, "symmetry": "B1", "relative_intensity": null, "raman_active": true, "kinetic_energy": "Zr 65%, O 30%"}, {"frequency_cm-1": 363, "symmetry": "E (⊥ c)", "relative_intensity": 1, "raman_active": true, "kinetic_energy": "Zr 50%, O 38%"}, {"frequency_cm-1": 363, "symmetry": "E (⊥ c)", "relative_intensity": 2, "raman_active": true, "kinetic_energy": "O 46%, Zr 33%, Ti 16%"}, {"frequency_cm-1": 423, "symmetry": "E (⊥ c)", "relative_intensity": 0, "raman_active": true, "kinetic_energy": "O 91%"}, {"frequency_cm-1": 427, "symmetry": "B2", "relative_intensity": null, "raman_active": true, "kinetic_energy": "O 100%"}, {"frequency_cm-1": 431, "symmetry": "A1 (∥ c)", "relative_intensity": 0, "raman_active": true, "kinetic_energy": "O 96%"}, {"frequency_cm-1": 431, "symmetry": "E (⊥ c)", "relative_intensity": 0, "raman_active": true, "kinetic_energy": "O 83%"}, {"frequency_cm-1": 457, "symmetry": "B1", "relative_intensity": null, "raman_active": true, "kinetic_energy": "O 100%", "motion": "stretches Ti–O"}, {"frequency_cm-1": 498, "symmetry": "A1 (∥ c)", "relative_intensity": 0, "raman_active": true, "kinetic_energy": "O 84%", "motion": "stretches Ti–O"}, {"frequency_cm-1": 514, "symmetry": "A1 (∥ c)", "relative_intensity": 20, "raman_active": true, "kinetic_energy": "O 97%"}, {"frequency_cm-1": 520, "symmetry": "E (⊥ c)", "relative_intensity": 41, "raman_active": true, "kinetic_energy": "O 97%"}, {"frequency_cm-1": 584, "symmetry": "B1", "relative_intensity": null, "raman_active": true, "kinetic_energy": "O 100%"}, {"frequency_cm-1": 714, "symmetry": "A1 (∥ c)", "relative_intensity": 0, "raman_active": true, "kinetic_energy": "O 99%", "motion": "stretches Ti–O"}, {"frequency_cm-1": 787, "symmetry": "B1", "relative_intensity": null, "raman_active": true, "kinetic_energy": "O 100%"}, {"frequency_cm-1": 792, "symmetry": "A1 (∥ c)", "relative_intensity": 0, "raman_active": true, "kinetic_energy": "O 100%"}]}}, "structure": {"cell": {"a": 8.302, "c": 8.323}, "sites": [["Ba", "8c", 0.2495, 0.2495, 0], ["Zr", "2a", 0, 0, 0.2465], ["Zr", "4b", 0, 0.5, 0.2521], ["Ti", "2a", 0, 0, 0.7446], ["O", "2a", 0, 0, -0.0012], ["O", "2a", 0, 0, 0.5141], ["O", "4b", 0, 0.5, 0.0032], ["O", "8d", 0.2421, 0, 0.7533], ["O", "8d", 0.25, 0, 0.2558]], "relaxed_in": "r²SCAN", "starting_structure": "an ordered model of a disordered alloy, made by putting other elements into a structure from the Materials Project or the Crystallography Open Database and relaxing it with the learned potential PET-OMat"}, "ground_state": {"method": "r²SCAN", "program": "dft", "energy_above_hull_meV_per_atom": 10, "magnetic_order": "none"}, "notes_on_the_results": {"notes": ["The mode at 68i cm⁻¹ would give the strongest line if its frequency were real. No line or strength counts as a value, since the structure is unstable.", "The Born charges, as means over directions and each element's atoms, are 2.72 for Ba, 6.20 for Zr, 6.25 for Ti and −2.98 for O.", "An imaginary frequency means that in r²SCAN the crystal would distort along that vibration. Moving the atoms along the vibration at 68i cm⁻¹ would lower the space group to Cm, or further, depending on how its components are combined."]}, "run_times": {"this_property": ["r²SCAN DFPT Γ-point phonons, permittivity and Born charges with their ground state (20 atoms, 32 k-points, 32-point k-mesh for the density and further k-points of its own for the field's response): 47 s on 16 vCPUs (AMD EPYC)."]}}